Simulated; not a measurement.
{"step": "Rh(CH2CHCH2)(CO)2* + O* → Rh(CO)2* + CH2CH(CH2)O*", "face": "Rh(100)", "about": "Part of a network of reactions for the thermal atomic layer deposition of Rh on itself. The slab was cut from the crystal at rev-vdW-DF2's lattice (a = 3.811 Å), and is 7.6 Å thick, with its lowest 60% of atoms held. In rev-vdW-DF2 its surface energy is 14% above that of the lowest face that was tried, (111). In rev-vdW-DF2's tests of this slab with Cl, CO and an adatom, a finer k-mesh than the energies' moved an energy of adsorption by up to 0.01 eV (0.6%), a wider cell (where the site was the same) by 0.007 eV (0.4%), and more held layers by 0.02 eV (1.1%), where the percentages are of those energies' mean size.", "method": "Plane-wave PAW DFT in our DFT code. rev-vdW-DF2 made the structures and vibrations, from starts that learned potentials proposed, and r²SCAN+rVV10, optB88-vdW and RPBE are single points on those structures. optB88-vdW is close kin to rev-vdW-DF2, so their agreement shows little, and RPBE has no dispersion, so it binds large fragments too weakly. A star marks what is adsorbed. Each fragment is alone in its cell on a clean face, where a film that grows is crowded and rough. Energies are electronic, with no zero-point energy unless they say so. The slab is Rh80, with its lowest 48 atoms held, in a cell of 1.16 nm² by 25 Å, with a dipole correction. Its k-mesh is 2×2 shifted for structures and 3×3 for energies, which are extrapolated from a Gaussian smearing of 0.2 eV. Each energy had a search for lower electronic states. rev-vdW-DF2's also tested for a magnet, and the other methods have spin only where it found one. Wavenumbers are with the slab held still, so by the reduced mass the stretch of a bond to one of its atoms is too low, by up to about half where that atom is much the lighter. Reactants and products are each at their lowest found, and apart, from runs that aren't among those timed here. For a metal complex that any cycle doses, a whole silane, H2, O2, O3 and N2O, that is only among the forms in which it lands from the gas. Atoms count as bonded within 1.22 times the sum of their covalent radii plus 0.1 Å, and hollows of different stacking aren't told apart.", "search": "The learned potential PET-MAD began 64 scans, and refined the lowest, which it also tried at 24 other places. Another learned potential climbed from 32 copies of the lowest tops. DFT tried 2 of the lowest paths, and a lower one may exist. Moves between sites and conformers are taken to be faster than the step. One calculator jumped between all these structures, which is the likely cause of any warning on its trajectory's energy.", "known_errors": ["Against 15 barriers of small molecules on Ru, Rh, Ir and NiAl, derived from measurements (three are those of functionals that match molecular beams, one of them RPBE), the mean absolute error was 0.41 eV (46% of the mean size) in rev-vdW-DF2, 0.50 (55%) in r²SCAN+rVV10, 0.35 (39%) in optB88-vdW and 0.16 (18%) in RPBE. On average rev-vdW-DF2 put the 7 from the gas 0.56 eV (77%) too low, the 5 splittings on the surface 0.29 eV (31%) too low and the 3 recombinations 0.28 eV (22%) too high. In rev-vdW-DF2, 29 differences between them of over 0.2 eV (0.87 on average) were 58% off, and 86% had the right sign. So rev-vdW-DF2 missed our pass mark (0.2 eV and 25%, with differences under 50% off and 85% right in sign). RPBE met it. Trends between faces are barely tested. No measured case had a halogen, a precursor or a large ligand, or was on Mo or a silicide.", "In all 26 whole reactions that were checked against tabulated enthalpies (of metal halides, carbonyls and RuO₄), all four methods put the way from the gaseous precursor to the film too far uphill, by a mean 1.6 to 1.9 eV a molecule (47% to 57% of the mean size). Their spread doesn't show this error, and how it's shared among the steps is unknown.", "A random 162 steps were searched again on PET-MAD alone, about three times as hard and from another seed. In rev-vdW-DF2 its top was over 0.1 eV lower (about 14% of a typical barrier) in 24, and that much higher in 11. Only 10 of the lower ones were converged saddles that lead to the products, and those were at most 0.5 eV lower.", "As a test of the program alone, VASP made r²SCAN+rVV10 single points on the same structures for 1099 steps of smaller fragments without spin. Its barriers differed from our DFT code's by a mean 0.004 eV (0.6% of their mean size), and by at most 0.03."], "outcome": "The top is a saddle that was converged on DFT's forces, with a negative curvature along its mode. DFT relaxations from its two sides gave the structures before and after it. Those could stop at 0.05 eV/Å, so either may be a shelf and no true minimum. It's the highest point of a path of several stages, not all of which DFT followed.", "top_above_the_reactants_eV": {"rev-vdW-DF2": 1.28, "r²SCAN+rVV10": 1.46, "optB88-vdW": 1.2, "RPBE": 1.22, "range": "0.26 eV, 20% of their mean size (0.26 eV without RPBE)"}, "reaction_energy_eV": {"rev-vdW-DF2": 0.25, "r²SCAN+rVV10": 0.34, "optB88-vdW": 0.16, "RPBE": 0.11, "range": "0.23 eV, 107% of their mean size (0.18 eV without RPBE)", "signs": "agree"}, "rates": {"about": "By transition-state theory, at kT/h over the highest in free energy of the top and the two sides, with no tunnelling, diffusion or count of equivalent paths. Where two fragments meet, a constant is per site, and is to be multiplied by both coverages. The adsorbate's atoms vibrate harmonically on a rigid slab, with imaginary modes and those under 50 cm⁻¹ raised to that, which understates the entropy of what is loosely bound.", "°C": [200, 300, 400], "forward": {"rev-vdW-DF2_zero_point_change_to_the_top_eV": -0.01, "rev-vdW-DF2_prefactor_over_the_top_at_300_°C_per_s": "4.6e+12", "log10_rate_constant_per_s": {"rev-vdW-DF2": [-0.9, 1.5, 3.1], "r²SCAN+rVV10": [-2.9, -0.1, 1.8], "optB88-vdW": [0.0, 2.2, 3.8], "RPBE": [-0.3, 2.0, 3.6], "range": [2.9, 2.3, 2.0], "range_without_RPBE": [2.9, 2.3, 2.0]}}, "backward": {"rev-vdW-DF2_zero_point_change_to_the_top_eV": -0.1, "rev-vdW-DF2_prefactor_over_the_top_at_300_°C_per_s": "1.5e+13", "log10_rate_constant_per_s": {"rev-vdW-DF2": [3.1, 4.9, 6.2], "r²SCAN+rVV10": [2.2, 4.2, 5.6], "optB88-vdW": [3.0, 4.9, 6.2], "RPBE": [2.3, 4.2, 5.6], "range": [0.9, 0.7, 0.6], "range_without_RPBE": [0.9, 0.7, 0.6]}}}, "in_rev-vdW-DF2": {"apart": {"Rh(CH2CHCH2)(CO)2*": "Rh to 4 Rh; C to 2 Rh (×2); H to 1 Rh; C to 1 Rh", "O*": "O to 4 Rh", "Rh(CO)2*": "Rh to 4 Rh; C to 1 Rh (×2)", "CH2CH(CH2)O*": "C to 1 Rh (×2); O to 2 Rh"}, "along_the_path": {"before": {"eV_against_the_top_on_the_structures_mesh": -0.13, "parting_Rh1–C2_Å": 2.25, "forming_C5–O14_Å": 2.6, "bonded": "Rh to 4 Rh; C to 2 Rh; H to 1 Rh; C to 1 Rh (×2); O to 1 Rh"}, "top": {"eV_against_the_top_on_the_structures_mesh": 0.0, "parting_Rh1–C2_Å": 2.16, "forming_C5–O14_Å": 2.05, "bonded": "Rh to 4 Rh; C to 2 Rh; H to 1 Rh; C to 1 Rh (×2); O to 1 Rh"}, "after": {"eV_against_the_top_on_the_structures_mesh": -0.48, "parting_Rh1–C2_Å": 2.1, "forming_C5–O14_Å": 1.48, "bonded": "Rh to 4 Rh; C to 2 Rh; H to 1 Rh; C to 1 Rh (×2); O to 1 Rh"}}, "at_the_top": {"bonds_to_the_slab_Å": {"Rh1–Rh(s)": [2.65, 2.68, 2.69, 2.76], "C7–Rh(s)": [2.27, 2.32], "H8–Rh(s)": [1.9], "C10–Rh(s)": [1.9], "C12–Rh(s)": [2.03], "O14–Rh(s)": [1.9]}, "own_bonds_Å": {"Rh1–C2": 2.16, "C2–C5": 1.45, "C5–C7": 1.45, "C7–H8": 1.16, "Rh1–C10": 2.21, "C10–O11": 1.17, "Rh1–C12": 1.99, "C12–O13": 1.18, "Rh1–O14": 2.03}, "bader_charge_e": -0.78, "bader_charges_e": {"Rh1": 0.49, "C2": -0.14, "C5": 0.1, "C7": -0.22, "C10": 0.86, "O11": -1.08, "C12": 0.81, "O13": -1.08, "O14": -0.75}, "work_function_eV": {"clean": 5.37, "with_it": 5.23}, "d_band_centre_of_the_bonded_atoms_when_clean_eV": -1.7, "largest_move_of_a_slab_atom_Å": 0.19, "wavenumbers_cm-1": "333i 41 59 80 94 120 149 155 165 196 226 261 273 344 359 379 398 408 416 442 457 497 507 550 658 891 916 947 965 1080 1110 1163 1318 1360 1413 1816 1858 2367 2925 2941 3017 3057", "structure_Å": "Rh1 0.00 0.00 1.91; C2 -0.87 1.68 2.94; H3 -0.94 1.24 3.94; H4 -1.85 1.95 2.52; C5 0.17 2.68 2.78; H6 0.93 2.74 3.57; C7 0.05 3.83 1.92; H8 -1.05 4.19 1.92; H9 0.63 4.70 2.27; C10 1.48 -1.63 2.04; O11 1.79 -2.01 3.11; C12 -1.54 -1.24 2.17; O13 -2.25 -1.66 3.01; O14 1.49 1.37 1.93; Rh(s) -1.38 -1.49 0.16; Rh(s) -1.35 1.24 -0.01; Rh(s) 1.46 -1.55 0.15; Rh(s) 1.46 1.25 0.03; Rh(s) -1.33 3.93 0.06; Rh(s) 1.38 3.94 0.08"}}, "run_times": ["a search for a fragment's poses with the learned potential PET-MAD (93 atoms): 1,747 s on 16 vCPUs (AMD EPYC).", "a search for a step's saddles with the learned potential PET-MAD (94 atoms): 3,926 s on 16 vCPUs (AMD EPYC).", "rev-vdW-DF2 search for a saddle and its ends in our DFT code, with the learned potential PET-MAD choosing the steps (94 atoms): 1,400 s on 16 vCPUs (AMD EPYC).", "rev-vdW-DF2 relaxation of a slab in our DFT code (80 atoms): 67 s on 16 vCPUs (Intel Xeon).", "rev-vdW-DF2 single point on a slab in our DFT code, with a search for lower electronic states, 3 runs (80 to 94 atoms): 36 to 604 s each on 16 vCPUs (AMD EPYC).", "r²SCAN+rVV10 single point on a slab in our DFT code, with a search for lower electronic states, 2 runs (80 to 94 atoms): 157 to 240 s each on 16 vCPUs (AMD EPYC).", "optB88-vdW single point on a slab in our DFT code, with a search for lower electronic states, 2 runs (80 to 94 atoms): 129 to 147 s each on 16 vCPUs (Intel Xeon).", "RPBE single point on a slab in our DFT code, with a search for lower electronic states, 2 runs (80 to 94 atoms): 61 to 153 s each on 16 vCPUs (AMD EPYC, Intel Xeon).", "searches for saddles and their ends with a learned potential, and not DFT (94 atoms): 29 s on one shared H100.", "rev-vdW-DF2 force constants of an adsorbate by finite differences in our DFT code, 3 runs (94 atoms): 918 to 1,497 s each on 16 vCPUs (Intel Xeon)."]}